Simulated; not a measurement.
{"formula": "V2Ni21B6", "space_group": "Fm-3m", "property": "plasma frequency and Fermi velocity", "method": {"name": "r²SCAN", "program": "The DFT code and BoltzTraP2 26.3.1", "known_error": "In our tests on 28 metals, its plasma frequencies missed the measured ones by 13% in the median and were mostly too high, most of all in the magnets Fe and FeSn, at 1.7 and 2.6 times the measured."}, "notes": ["BoltzTraP2 interpolated the bands from 455 irreducible k-points. The sums over the Fermi surface are at 300 K, without spin–orbit coupling. The plasma frequency is Drude's, unscreened. All electrons are taken to have one mean free path λ, which isn't calculated. Correlations that make electrons heavier are left out.", "These are the figures of the magnetic order that is given, and can change much with that order."], "caution": "The crystal's structure or ground state is in some doubt; see the notes after the results.", "structure": {"cell": {"a": 10.341}, "sites": [["V", "8c", 0.25, 0.25, 0.25], ["Ni", "4a", 0, 0, 0], ["Ni", "32f", 0.3813, 0.3813, 0.3813], ["Ni", "48h", 0, 0.1702, 0.1702], ["B", "24e", 0.2693, 0, 0]], "relaxed_in": "r²SCAN", "starting_structure": "a calculated one from the Materials Project"}, "values": {"plasma_frequency_eV": 2.32, "rms_fermi_velocity_1e5_m_per_s": 1.63, "resistivity_times_mean_free_path_1e-16_ohm_m2": 16.3, "spin_polarisation_of_current_percent": 7}, "ground_state": {"method": "r²SCAN", "program": "dft", "energy_above_hull_meV_per_atom": 6, "magnetic_order": "ferrimagnetic", "kind_of_order_is_decided_in_this_method": false}, "notes_on_the_results": {"notes": ["The mean plasma frequency is 1.58 eV for the spin of the positive moments and 1.70 eV for the spin of the negative moments, which add in squares. In these sums the two spins have 0.38 and 0.36 states per eV and atom, with root-mean-square velocities of 1.56 and 1.70 × 10⁵ m/s. With one relaxation time, the current's spin polarisation is 7%, in favour of the spin of the negative moments.", "The remaining notes are on the crystal's structure and ground state.", "DFT often gives a metal weak moments that the real one lacks, so this one's may not be real."]}, "run_times": {"this_property": ["r²SCAN single point with band energies, 15 runs (29 atoms, 8×8×8 k-mesh, spin-polarised): from 45 s (bands at 152 k-points) to 2.9 min (bands at 160 k-points) on 16 vCPUs, summing to 25 min.", "BoltzTraP2, band interpolation and Boltzmann transport, 5 runs (29 atoms): from 8 s (29 bands, 20 irreducible k-points) to 14 s (33 bands, 455 irreducible k-points) on 4 vCPUs (AMD EPYC), summing to 54 s.", "Together these used 6.8 vCPU-hours."]}}